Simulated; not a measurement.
{"formula": "C2H5N4O3PZn", "space_group": "C2/c", "property": "spin–orbit splittings at the band edges", "method": {"name": "r²SCAN with spin–orbit coupling", "program": "dft", "known_error": "In our tests on 11 semiconductors with no atom heavier than tellurium, r²SCAN's split-off energies were typically 5% under the measured ones (in Carrier and Wei, arXiv:cond-mat/0403409), while its gaps are usually too narrow, and its spin splittings have had only one test against measurement (Sakano et al., arXiv:1205.3005)."}, "notes": ["The bands, and so the gap, were made self-consistent with spin–orbit coupling, with no atom moved.", "The crystal has an inversion, which with time reversal keeps every level twofold, so no band's spins are split.", "Coordinates of k are in the reciprocal axes of the conventional cell.", "The remaining notes are on the crystal's structure and ground state.", "The gap in r²SCAN+rVV10 is typically 20 to 30% too narrow, by our tests."], "values": {"r²SCAN_gap_without_the_coupling_eV": 4.81, "r²SCAN_gap_with_the_coupling_eV": 4.81, "valence_top_at": "Γ", "conduction_bottom_at": "zone-boundary point k = (0.5, 0.5, −0.5)", "valence_spin_splitting_meV": 0, "valence_spin_splitting_coefficient_α_eV_Å": 0, "conduction_spin_splitting_meV": 0, "conduction_spin_splitting_coefficient_α_eV_Å": 0}, "structure": {"cell": {"a": 13.958, "b": 10.515, "c": 10.262, "beta": 116.22}, "sites": [["Zn", "8f", 0.0861, 0.141, 0.4573], ["C", "8f", 0.1177, 0.3685, 0.9317], ["C", "8f", 0.123, 0.419, 0.3947], ["P", "8f", 0.1472, 0.0295, 0.2255], ["O", "8f", 0.0696, 0.1245, 0.1158], ["O", "8f", 0.1455, 0.1021, 0.6612], ["O", "8f", 0.1338, 0.0153, 0.3641], ["N", "8f", 0.1045, 0.3828, 0.0523], ["N", "8f", 0.1203, 0.3116, 0.4229], ["N", "8f", 0.1205, 0.2524, 0.8846], ["N", "8f", 0.1266, 0.4672, 0.8539], ["H", "8f", 0.1021, 0.3039, 0.108], ["H", "8f", 0.1096, 0.469, 0.0977], ["H", "8f", 0.1126, 0.175, 0.9377], ["H", "8f", 0.129, 0.2359, 0.793], ["H", "8f", 0.248, 0.0831, 0.2632]], "relaxed_in": "r²SCAN+rVV10", "starting_structure": "a measured one from the Crystallography Open Database"}, "ground_state": {"method": "r²SCAN+rVV10", "program": "dft", "energy_above_hull_meV_per_atom": 122, "magnetic_order": "none"}, "notes_on_the_results": {"notes": ["Without the coupling, neither edge is a threefold level that lies clear of the other bands, so no split-off energy is given.", "The remaining notes are on the crystal's structure and ground state.", "Its volume ends 6% smaller than in the measured structure from which it began. The calculation leaves out thermal and zero-point expansion."]}, "run_times": {"this_property": ["r²SCAN single point, 2 runs (64 atoms): 7 s (18 k-points) and 41 s (60 k-points) on 16 vCPUs.", "r²SCAN single point with band energies, 3 runs (64 atoms, 18 k-points): from 13 s (bands at 17 k-points) to 47 s (bands at 60 k-points) on 16 vCPUs, summing to 81 s.", "r²SCAN+SOC single point with band energies (64 atoms, 18 k-points, with a search for the band edges over many further k-points): 76 s on 16 vCPUs (Intel Xeon).", "Together these used 55 vCPU-minutes."]}}